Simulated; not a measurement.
{"formula": "IrAuSb4", "space_group": "P2_1/c", "property": "Mössbauer parameters", "of": {"nucleus": "197Au"}, "method": {"name": "r²SCAN", "program": "dft", "known_error": "Those of linear gold(I) were 11 to 38% too small, and those of square-planar gold(III) up to 1.9 mm/s off, most of all where the measured one is near zero."}, "notes": ["Spin–orbit coupling is left out, which can move the gradients at and beside Ir, Au and Sb. In our tests it moved some heavy elements' by next to nothing, and Bi's in Bi₂Se₃ by over half.", "The line was fitted to shifts from −1.47 to +2.45 mm/s, so one outside that range may be further off."], "structure": {"cell": {"a": 6.564, "b": 6.55, "c": 6.555, "beta": 90.52}, "sites": [["Ir", "2a", 0, 0, 0], ["Au", "2d", 0.5, 0, 0.5], ["Sb", "4e", 0.1111, 0.1297, 0.6318], ["Sb", "4e", 0.3645, 0.6195, 0.6156]], "relaxed_in": "r²SCAN", "starting_structure": "a calculated one from the Alexandria database"}, "values": {"sites": {"Au": {"isomer_shift_mm_per_s": null, "quadrupole_splitting_mm_per_s": -0.46, "Vzz_1e21_V_per_m2": -4.05, "asymmetry": 0.68, "Vzz_axis": "at 86° to its shortest bond (to Sb)"}}}, "ground_state": {"method": "r²SCAN", "program": "dft", "energy_above_hull_meV_per_atom": 27, "magnetic_order": "none"}, "notes_on_the_results": {"notes": ["The parameters are for atoms at rest. Velocities are for the γ ray of 77.3 keV. The splitting has the sign of eQVzz, for the ground level's tabulated quadrupole moment Q of +547 mb (Stone, IAEA, INDC(NDS)-0833, 2021).", "At Au the isomer shift comes out as +2.86 mm/s.", "By Löwdin's projections in the DFT code, Au's d orbitals hold 9.51 electrons, and dxy + dx²−y² − (dxz + dyz)/2 − dz² is −0.04, with z along the axis of Vzz. These counts move charge from anions to cations, so they compare only between sites with like neighbours, and to about 0.03 electron. A positive imbalance makes Vzz more positive, but uneven p orbitals, which aren't counted, often outweigh it.", "The isomer shift is against a source in Pt, from the density at the nucleus by a straight line that is fitted to the measured shifts of 12 sites. It misses those by nearly a fifth of their range, so the shift isn't given as a value."]}, "run_times": {"this_property": ["r²SCAN single point with electric field gradients (12 atoms, 686 k-points): 67 s on 16 vCPUs (Intel Xeon).", "r²SCAN single point with electric field gradients on a coarser k-mesh as a check (12 atoms, 320 k-points): 1.8 min on 4 vCPUs (Intel Xeon).", "r²SCAN single point (12 atoms, 320 k-points): 23 s on 16 vCPUs (AMD EPYC).", "Together these used 31 vCPU-minutes."]}}